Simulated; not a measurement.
{"formula": "BaZnSnF6", "space_group": "P3", "property": "orbital make-up of the electronic states", "method": {"name": "r²SCAN, with Löwdin's projections of the states", "program": "our DFT code", "known_error": "In our tests on 61 crystals, our DFT code and VASP agreed within 0.05 eV on a centre and 1 point on a share nine times in ten, but another choice of orbitals often changes a share by 10 to 60% of itself, and typically moves a centre by 0.1 eV, or by 0.3 for an early metal's d and 0.7 for a metal's p."}, "notes": ["Our DFT code projects the states on free atoms' orbitals, made orthogonal by Löwdin's method, and our own script averages over energy, so counts and shares are approximate.", "A shell's centre is the mean energy of the middle 80% of its filled states, over all its element's atoms, and its marks are the means around their 10% and 90% points. Its count includes its share of the bonds, so a formally empty shell has one too.", "What a shell has below the lowest energy that is counted, as in the 2s bands of N, O and F, is left out, so its count can be short.", "In our tests against measurement (in arXiv:1505.05245 and arXiv:2007.11150), r²SCAN put the d states of Zn and Cd 1.6 to 3.2 eV too high.", "Energies are from the valence-band top, and states are counted down to −12 eV, or −17 for Ba 5p, Zn 3d and Sn 5s. A shell may have gaps between its marks, so its centre is a mean and needn't be a level. Weight in a distant band can pull a mark far out, and the centre too.", "The shares of the highest filled and the lowest empty state are means over any states that are degenerate with them. Those within 0.3 eV can differ, since a flatter band nearby can outweigh that state.", "The rest of the states lies in shells that aren't named, such as most elements' outer s, or in no orbital, as between the atoms. Most metals' empty p shells aren't projected on, so their neighbours' counts and shares take in part of that weight.", "The empty d shell of Ba is projected on for the shares, and not for the counts.", "The d shell of Ba is wide enough to take in part of the neighbours' states, so its weight in the filled states can be too high.", "These states are calculated without spin–orbit coupling, which would split Ba 5p and Sn 5p.", "The remaining notes are on the crystal's structure and ground state.", "The gap of a halide in r²SCAN is typically 25 to 35% too narrow, by our tests."], "values": {"filled_shells": {"Ba 5p": {"electrons_per_atom": 6.0, "centre_eV": -10.54, "lower_mark_eV": -10.7, "upper_mark_eV": -9.4}, "Zn 3d": {"electrons_per_atom": 10.0, "centre_eV": -4.18, "lower_mark_eV": -5.4, "upper_mark_eV": -1.9}, "Sn 5s": {"electrons_per_atom": 1.8, "centre_eV": -3.07, "lower_mark_eV": -6.7, "upper_mark_eV": -0.1}, "Sn 5p": {"electrons_per_atom": 0.8, "centre_eV": -3.58, "lower_mark_eV": -5.4, "upper_mark_eV": -0.3}, "F 2p": {"electrons_per_atom": 5.7, "centre_eV": -3.53, "lower_mark_eV": -5.5, "upper_mark_eV": -2.1}}, "shares_within_0.3_eV_of_the_valence_band_top_percent": {"Sn 5s": 46, "F 2p": 43, "Sn 5p": 8, "Ba 5d": 1, "Zn 3d": 1, "the rest": 2}, "shares_within_0.3_eV_of_the_conduction_band_bottom_percent": {"Sn 5p": 58, "F 2p": 10, "Ba 5d": 6, "the rest": 25}, "shares_of_the_highest_filled_state_percent": {"Sn 5s": 48, "F 2p": 41, "Sn 5p": 8, "Ba 5d": 1, "Zn 3d": 1, "the rest": 1}, "shares_of_the_lowest_empty_state_percent": {"Sn 5p": 59, "F 2p": 9, "Ba 5d": 5, "the rest": 26}}, "structure": {"cell": {"a": 5.852, "c": 4.541}, "sites": [["Ba", "1a", 0, 0, 0], ["Zn", "1b", "1/3", "2/3", 0.3567], ["Sn", "1c", "2/3", "1/3", 0.4383], ["F", "3d", 0.1032, 0.7852, 0.5371], ["F", "3d", 0.4678, 0.0173, 0.1078]], "relaxed_in": "r²SCAN", "starting_structure": "a calculated one from the Alexandria database"}, "ground_state": {"method": "r²SCAN", "program": "our DFT code", "energy_above_hull_meV_per_atom": 48, "magnetic_order": "none"}, "notes_on_the_results": {"notes": ["The highest energy at which Ba 5p holds most of the states is −10.44 eV, and the next band begins 3.70 eV above that."]}, "run_times": {"this_property": ["Our DFT code, r²SCAN single point with density of states, 2 runs (9 atoms, 150 k-points, 1,452-point k-mesh for the density of states): 16 to 24 s each on 16 vCPUs (AMD EPYC).", "Of these, the runs added for the analysis of the shells (methods run: r²SCAN) used 6.4 vCPU-minutes.", "Of these, the runs added for the analysis of the band edges (methods run: r²SCAN) used 4.3 vCPU-minutes.", "A calculation may also rest on runs that weren't added for it."]}}